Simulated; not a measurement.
{"formula": "NiPO4", "space_group": "Pnma", "property": "magnetic ground state among collinear orders", "method": {"name": "r²SCAN+U (U = 2.4 eV on Ni)", "program": "dft", "known_error": "On oxides and halides with a U in our tests, it told rightly whether a magnet has a net moment or is an antiferromagnet in 158 of 184, missed measured ordered moments by 0.3 μB on average, and gave an order to 10 of 11 that really have none. Its competing phases and elements may have used one too. Put on one zero, their energies agreed within 0.13 meV per atom in nine of ten, but about one magnetic run in fifty ended in another state."}, "notes": ["The moments are spins alone, and a site's is that within a sphere whose radius is about 0.4 of its atom's shortest bond.", "A label such as O1 counts that element's sites, in the structure's order.", "The polarisation is averaged over about 0.1 eV."], "caution": "Some of these results are doubtful; see the notes after them.", "values": {"magnetic_order": "ferromagnetic", "kind_of_order_is_decided_in_this_method": true, "net_moment_μB_per_formula_unit": 1.0, "magnetisation_T": 0.18, "site_moments_μB": {"Ni": 1.3, "O1": -0.1, "O2": -0.09, "O3": -0.05}, "spin_polarisation_at_fermi_level_percent": 92, "whole_band_gap_of_the_insulating_spin_eV": 2.9, "list_of_orders": [{"order": "parallel spins", "energy_meV_per_magnetic_atom": 0}, {"order": "spins opposed in none of the Ni–Ni pairs at 3.69 Å, half at 5.09 Å and half at 5.22 Å", "energy_meV_per_magnetic_atom": 19.6}, {"order": "spins opposed in none of the Ni–Ni pairs at 3.69 Å, all at 5.09 Å and all at 5.22 Å", "energy_meV_per_magnetic_atom": 43}, {"order": "spins opposed in half of the Ni–Ni pairs at 3.69 Å, half at 5.09 Å and none at 5.22 Å", "energy_meV_per_magnetic_atom": 46}, {"order": "spins opposed in all of the Ni–Ni pairs at 3.69 Å, all at 5.09 Å and none at 5.22 Å", "energy_meV_per_magnetic_atom": 92}]}, "structure": {"cell": {"a": 9.573, "b": 5.632, "c": 4.675}, "sites": [["Ni", "4c", 0.2274, 0.25, 0.0652], ["P", "4c", 0.4102, 0.25, 0.6137], ["O", "4c", 0.0664, 0.25, 0.8273], ["O", "4c", 0.3902, 0.25, 0.2915], ["O", "8d", 0.1639, 0.5389, 0.2701]], "relaxed_in": "r²SCAN+U (U = 2.4 eV on Ni)", "starting_structure": "a calculated one from the Alexandria database"}, "ground_state": {"method": "r²SCAN+U", "program": "dft", "energy_above_hull_meV_per_atom": 149}, "notes_on_the_results": {"notes": ["By their coarse meshes of k-points, the list's energies can be several meV off.", "Another structure of this formula, one from the Materials Project in space group P2_1/m, lies 25 meV per atom below the crystal.", "This is the lowest state found from 15 collinear starts. The list's distances and energies, per Ni, are from rougher runs with fewer k-points, on the structure relaxed from parallel spins. The list leaves out further states, from +66 up.", "The electrons with a U may settle in several states, and this is the lowest that a search found in this cell.", "It is a half-metal, with its gap in the minority spin. The polarisation's average reaches an edge of that gap, so the polarisation isn't a half-metal's 100% in the other spin, and the crystal may only be near one.", "The crystal comes out as a metal with its U, which suits insulators: a U favours moments, and an order of charges or orbitals that would open a gap can be missed."]}}